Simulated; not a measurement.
{"formula": "Sr4Cu3Au", "space_group": "Pmm2", "property": "Mössbauer parameters", "of": {"nucleus": "197Au"}, "method": {"name": "r²SCAN", "program": "dft", "known_error": "Those of linear gold(I) were 11 to 38% too small, and those of square-planar gold(III) up to 1.9 mm/s off, most of all where the measured one is near zero."}, "notes": ["Spin–orbit coupling is left out, which can move the gradients at and beside Au. In our tests it moved some heavy elements' by next to nothing, and Bi's in Bi₂Se₃ by over half.", "The line was fitted to shifts from −1.47 to +2.45 mm/s, so one outside that range may be further off."], "structure": {"cell": {"a": 4.456, "b": 4.458, "c": 11.491}, "sites": [["Sr", "1a", 0, 0, 0], ["Sr", "1b", 0, 0.5, 0.4974], ["Sr", "1c", 0.5, 0, 0.7177], ["Sr", "1d", 0.5, 0.5, 0.2186], ["Cu", "1a", 0, 0, 0.3084], ["Cu", "1b", 0, 0.5, 0.7982], ["Cu", "1c", 0.5, 0, 0.4082], ["Au", "1d", 0.5, 0.5, 0.9224]], "relaxed_in": "r²SCAN", "starting_structure": "a calculated one from the Alexandria database"}, "values": {"sites": {"Au": {"isomer_shift_mm_per_s": null, "quadrupole_splitting_mm_per_s": 1.75, "Vzz_1e21_V_per_m2": 15.6, "asymmetry": 0.59, "Vzz_axis": "along b"}}}, "ground_state": {"method": "r²SCAN", "program": "dft", "energy_above_hull_meV_per_atom": 33, "magnetic_order": "none"}, "notes_on_the_results": {"notes": ["The parameters are for atoms at rest. Velocities are for the γ ray of 77.3 keV. The splitting has the sign of eQVzz, for the ground level's tabulated quadrupole moment Q of +547 mb (Stone, IAEA, INDC(NDS)-0833, 2021).", "At Au the isomer shift comes out as +6.66 mm/s.", "By Löwdin's projections in the DFT code, Au's d orbitals hold 9.69 electrons, and dxy + dx²−y² − (dxz + dyz)/2 − dz² is 0.00, with z along the axis of Vzz. These counts move charge from anions to cations, so they compare only between sites with like neighbours, and to about 0.03 electron. A positive imbalance makes Vzz more positive, but uneven p orbitals, which aren't counted, often outweigh it.", "The isomer shift is against a source in Pt, from the density at the nucleus by a straight line that is fitted to the measured shifts of 12 sites. It misses those by nearly a fifth of their range, so the shift isn't given as a value."]}, "run_times": {"this_property": ["r²SCAN single point with electric field gradients (8 atoms, 1,690 k-points): 4.1 min on 4 vCPUs (Intel Xeon).", "r²SCAN single point with electric field gradients on a coarser k-mesh as a check (8 atoms, 800 k-points): 2.2 min on 4 vCPUs (Intel Xeon).", "r²SCAN single point (8 atoms, 384 k-points): 71 s on 4 vCPUs (AMD EPYC).", "Together these used 30 vCPU-minutes."]}}